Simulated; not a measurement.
{"formula": "Cs3BiU2S9", "space_group": "P-3m1", "property": "band gap", "method": {"name": "HSE06, without phonons or spin–orbit coupling, but for the values that name the coupling", "program": "dft", "known_error": "In our three tests on gaps that end in an empty f level, HSE06 without spin–orbit coupling lay 0 to 1.1 eV above the measured optical gap."}, "notes": ["The change that spin–orbit coupling makes to the gap is from HSE06 made self-consistent with it.", "The remaining notes are on the crystal's structure and ground state.", "The ground state's two gaps alone don't show whether spin–orbit coupling has inverted the bands."], "caution": "Some of these results are doubtful; see the notes after them.", "values": {"band_gap_eV": 1.26, "gap_type": "direct", "valence_top_at": "A", "conduction_bottom_at": "A", "least_direct_gap_eV": 1.26, "band_gap_with_spin_orbit_eV": 0.74, "gap_type_with_spin_orbit": "indirect", "least_direct_gap_with_spin_orbit_eV": 0.94}, "structure": {"cell": {"a": 7.39, "c": 9.107}, "sites": [["Cs", "1a", 0, 0, 0], ["Cs", "2d", "1/3", "2/3", 0.3374], ["Bi", "1b", 0, 0, 0.5], ["U", "2d", "1/3", "2/3", 0.8349], ["S", "3e", 0.5, 0, 0], ["S", "6i", 0.1732, 0.8268, 0.6807]], "relaxed_in": "r²SCAN+rVV10", "starting_structure": "a calculated one from the Alexandria database"}, "ground_state": {"method": "r²SCAN+rVV10", "program": "dft", "energy_above_hull_meV_per_atom": 38, "band_gap_eV": 0.74, "band_gap_with_spin_orbit_eV": 0.42, "magnetic_order": "none"}, "notes_on_the_results": {"notes": ["In so narrow a gap the coupling may have inverted the bands, which this calculation doesn't check."]}, "run_times": {"this_property": ["HSE06 single point with band energies, 2 runs (15 atoms): 97 s (18 k-points, bands at 2 k-points) and 4.6 min (36 k-points, bands at 3 k-points) on 16 vCPUs (Intel Xeon).", "HSE06+SOC single point with band energies (15 atoms, 36 k-points, bands at 2 k-points): 7.6 min on 32 vCPUs (Intel Xeon).", "Together these used 5.7 vCPU-hours."]}}